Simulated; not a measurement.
{"formula": "TaFe4B2", "space_group": "Cmmm", "property": "magnetocrystalline anisotropy and orbital moments", "method": {"name": "r²SCAN with spin–orbit coupling, in the projected form, by second variation, summed by tetrahedra", "program": "dft", "known_error": "On 20 ferromagnetic metals in our tests, given their measured structures and orders, it had the measured easy direction for 16 and the anisotropy constant within a factor of two for 10, but another order can reverse its sign. r²SCAN has no unique form for spins that can tilt. On 60 random magnets with small cells, in the DFT code but with smearing, older PAW data and coarser k-meshes, the spin–orbit part in its multicollinear form, which we trust less, differed from the projected form's by a median of 21%, and had the other sign for 6. In the projected form, second variation came within 10% of self-consistent runs for 56 of the 58 of those that had both."}, "notes": ["These values belong to the calculated collinear order, which may well not be the real one, and another order would have others.", "The anisotropy field is 2K/M, the magnetic hardness is √(K/μ₀M²), and the bound on the energy product is for a coercivity as large as that field.", "With so heavy an element, second variation can be a third off a self-consistent result.", "The anisotropy is for 0 K, and includes the dipolar energy. We haven't tested the orbital moments against measurements.", "An element's sites are numbered as they come in the structure.", "The remaining notes are on the crystal's structure and ground state.", "r²SCAN puts the magnetic metals Cr, Fe and Co too low in energy beside many of their compounds, so one that has been made can seem unstable, most of all where that element is among its competing phases.", "r²SCAN can give a metal moments that are too large, or that the real one lacks, and can choose the wrong order."], "values": {"anisotropy_constant_MJ_per_m3": 0.47, "anisotropy_energy_meV_per_magnetic_atom": 0.054, "easy_axis": "a", "hard_axis": "b", "direction_is_clear_of_the_k_point_error": true, "anisotropy_field_T": 0.79, "magnetic_hardness_parameter": 0.52, "bound_on_the_energy_product_kJ_per_m3": 437, "spin_magnetisation_T": 1.48, "orbital_moments_μB": {"spins along a": {"Ta": -0.005, "Fe1": 0.063, "Fe2": 0.079, "B": -0.003}, "spins along c": {"Ta": 0.002, "Fe1": 0.071, "Fe2": 0.063, "B": -0.003}}}, "structure": {"cell": {"a": 3.522, "b": 13.246, "c": 3.151}, "sites": [["Ta", "2a", 0, 0, 0], ["Fe", "4i", 0, 0.3258, 0], ["Fe", "4j", 0, 0.1717, 0.5], ["B", "4j", 0, 0.4351, 0.5]], "relaxed_in": "r²SCAN", "starting_structure": "a calculated one from the Alexandria database"}, "ground_state": {"method": "r²SCAN", "program": "dft", "energy_above_hull_meV_per_atom": 85, "magnetic_order": "ferromagnetic"}, "notes_on_the_results": {"notes": ["Spin–orbit coupling is added to the collinear state by second variation. In r²SCAN the spin moments within atomic spheres are Ta −0.09, Fe1 2.40, Fe2 2.51, B −0.06 μB.", "The easiest direction is a. Spins along c cost 0.054 meV per magnetic atom more, and along b, the hardest, 0.192. The barrier between the first two is K = 0.47 MJ/m³, to within about 0.03 from the k-points and how they are summed.", "In meV per magnetic atom, the energy along c less that along a is made of +0.042 from spin–orbit coupling in second variation with smearing, +0.007 from removing the smearing and +0.005 from the dipolar fields between the atoms (without a sample's shape). Half the change in each element's spin–orbit energy is Ta +0.032, Fe +0.006, B +0.000. That splits what two elements cause together equally between them, and would add up to the first part if second order were exact.", "Orbital moments are means over a site's atoms, projected on orthogonalised (Löwdin) atomic orbitals, in second variation, and positive where parallel to the atom's spin.", "The dipolar part is summed over the spin density of the run without spin–orbit coupling. It leaves out each atom's field on itself, taking an atom to be all the points that lie nearest to it.", "In its projected form, r²SCAN sees the spin density only along the direction that is being tested, so a tilt of the spins away from that direction has no exchange field.", "The finest k-mesh has 14,580 points. The directions' energies are summed on it by tetrahedra, which have no smearing but converge more slowly with the k-mesh. The density, the spin and orbital moments and the elements' shares have a Gaussian smearing of 0.1 eV. The PAW data and the cutoff, of 561 eV, are the defaults of the DFT code."]}, "run_times": {"this_property": ["r²SCAN single point (7 atoms, 540 k-points, spin-polarised): 30 s on 4 vCPUs (Intel Xeon).", "NumPy and SciPy, dipolar sum over the spin density: 4 s on 4 vCPUs (Intel Xeon).", "r²SCAN single point with force-theorem magnetic anisotropy, continued from the converged state, 2 runs (7 atoms, 540 k-points, spin-polarised): 4.8 min (4,320-point k-mesh for the non-self-consistent bands) and 11 min (14,580-point k-mesh for the non-self-consistent bands) on 4 vCPUs (Intel Xeon).", "Together these used 64 vCPU-minutes."]}}